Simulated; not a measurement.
{"formula": "Sr3TeS2", "space_group": "Immm", "property": "point defect", "of": {"defect": "S on Te's site"}, "method": {"name": "r²SCAN+rVV10 supercell at one k-point, searched from several starting structures in PBEsol, corrected for its size, and set against HSE06's band edges", "program": "VASP 6.6.1, with our DFT code for the band edges and the permittivity, and pydefect 0.10.1 for the correction"}, "notes": ["Charges from +2 to −2 were calculated, in a supercell of 48 atoms whose images lie 10.8 Å apart. There, at one mean-value k-point, away from Γ, VASP relaxed 17 defect structures with PBEsol, and then, with r²SCAN+rVV10, the best at each charge that the defect held. A relaxation stops, often at its first step in the second functional, once it is predicted to gain under 4 meV more in the first or 8 meV in the second, and that gain is counted. One that runs out of steps may have up to 50 meV left. The size correction (after Kumagai and Oba) uses a static permittivity of 10.6 to 14.2 by axis.", "An electron that might trap itself beside it wasn't sought. Only the nearest neighbours are listed, so longer bonds may be left out. HSE06 often makes so wide a gap too narrow, by a few tenths of an eV or, in the widest, by over 2 eV, so levels may lie further from one edge or both than is given, and one just inside the true gap may be missed. The edges' error also passes into the formation energies of charged states, and of those with a shallow or localised carrier.", "The remaining notes are on the crystal's structure and ground state.", "The gap in r²SCAN+rVV10 is typically 20 to 30% too narrow, by our tests.", "With spin–orbit coupling a gap in r²SCAN+rVV10 is usually too narrow, so it needn't be nearer the real one than the gap without."], "caution": "Some of these results are doubtful; see the notes after them.", "structure": {"cell": {"a": 4.384, "b": 6.296, "c": 13.246}, "sites": [["Sr", "2a", 0, 0, 0], ["Sr", "4i", 0, 0, 0.3176], ["Te", "2d", 0.5, 0, 0.5], ["S", "4j", 0.5, 0, 0.165]], "relaxed_in": "r²SCAN+rVV10", "starting_structure": "a calculated one from the Alexandria database"}, "values": {"host_band_gap_eV": 2.65, "stable_charges": [0], "transition_levels": [], "formation_energy_with_fermi_level_at_valence_band_top_eV": {"0": -0.14}, "formation_energy_with_fermi_level_in_mid_gap_eV": -0.14, "growth_for_these_energies": {"favours_the_defect": "most", "chemical_potentials_from_elements_at_0_K_eV": {"S": -0.9, "Te": 0.0}, "in_equilibrium_with": ["the phases into which the crystal would decompose, in its place", "solid SrS from the Materials Project", "solid SrTe from the Materials Project"]}}, "ground_state": {"method": "r²SCAN+rVV10", "program": "our DFT code", "energy_above_hull_meV_per_atom": 55, "magnetic_order": "none"}, "notes_on_the_results": {"notes": ["Its formation energy is below zero at every Fermi level, so either the crystal takes up this defect in bulk, or a competing phase that would limit it isn't listed.", "Aligned by the mean electrostatic potential, HSE06's valence-band top lies 0.30 eV below r²SCAN+rVV10's, and its conduction-band bottom 0.19 eV above r²SCAN+rVV10's, whose gap is 2.16 eV with the supercell's settings. These values leave out spin–orbit coupling, which narrows the ground state's gap by 0.10 eV. Unless it is said below, a deep level stays put while those edges move, so its depth changes by that edge's shift.", "The defect is neutral at every Fermi level, with no level in the gap.", "At a charge of 0, it has 6 Sr at 3.01 to 3.14 Å, where Te had 6 Sr at 3.15 to 3.26 Å.", "These energies put the crystal 55 meV per atom above its competing phases of other formulas, so it is taken as level with them, which narrows the chemical potentials' range or fixes them.", "With the Fermi level at the valence-band top, the formation energy is 2.12 eV at a charge of +2. By these runs that charge is never stable, and in a larger cell the defect may not keep it.", "No growth is in equilibrium with so unstable a crystal. Its own atoms' chemical potentials are on average 0.06 eV higher than those that are used, and one element's may be many times that, which would shift the formation energies, but not the levels."], "on_the_method": {"known_error": "This sort of defect wasn't checked systematically, but donors' levels deeper than 0.1 eV were 0.4 eV from measured ones on average, and anion vacancies' 0.6 eV; formation energies were 0.5 eV off for Schottky and Frenkel pairs, nearly all in halides, and a like calculation of neutral oxygen vacancies was 0.8 eV off."}}, "run_times": {"this_property": ["Our DFT code, r²SCAN single point, 2 runs (6 atoms): 6 s (48 k-points) and 10 s (192 k-points) on 4 vCPUs (AMD EPYC).", "Our DFT code, r²SCAN single point with band energies, 3 runs (6 atoms): from 8 s (48 k-points, bands at 24 k-points) to 13 s (48 k-points, bands at 78 k-points) on 4 vCPUs, summing to 31 s.", "Our DFT code, HSE06 single point with band energies (6 atoms, 48 k-points, bands at 2 k-points): 45 s on 16 vCPUs (Intel Xeon).", "Our DFT code, r²SCAN DFPT Γ-point phonons, permittivity and Born charges with their ground state (6 atoms, 72 k-points, further k-points of its own for the field's response): 37 s on 16 vCPUs (Intel Xeon).", "pydefect, finite-size charge corrections, 20 runs: 2 to 4 s each on 4 vCPUs (AMD EPYC), summing to 46 s.", "Its runs, timed or not, include those on the perfect crystal, and any on an element, but not those behind its hull of competing phases."]}}